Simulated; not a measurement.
{"formula": "SrGe4O9", "space_group": "P321", "property": "dielectric response", "method": {"name": "r²SCAN perturbation theory, at 0 K", "program": "dft", "known_error": "In our tests against measurements, in r²SCAN, electronic permittivities of main-group and closed-shell compounds were typically 4% too high (65 crystals), and static ones under 20 were 4% off (85, mostly measured at room temperature)."}, "notes": ["The indices and the reflectance, at normal incidence, hold well below the gap and above the vibrations, and the polarisability is by Clausius and Mossotti's relation. A single permittivity is a mean over directions, and the single index and the reflectance follow from the mean electronic permittivity. The principal indices are listed lowest first, and the birefringence is their spread.", "Tensors have x along a and y in the plane of a and b, and a Born tensor is that of the atom at its site's listed position, with a row for each direction of the field. An element's sites are numbered in the structure's order.", "The listed frequencies are harmonic, at Γ and transverse, with each degenerate set given once. Stability away from Γ wasn't calculated.", "The static permittivity is for a cell that keeps its shape, so it leaves out any part from a piezoelectric strain.", "The remaining notes are on the crystal's structure and ground state.", "The gap in r²SCAN is typically 20 to 30% too narrow, by our tests."], "structure": {"cell": {"a": 11.377, "c": 4.77}, "sites": [["Sr", "3e", 0.3273, 0, 0], ["Ge", "1a", 0, 0, 0], ["Ge", "2d", "1/3", "2/3", 0.1075], ["Ge", "3f", 0.8204, 0, 0.5], ["Ge", "6g", 0.1499, 0.6591, 0.6007], ["O", "3f", 0.5112, 0, 0.5], ["O", "6g", 0.0608, 0.1545, 0.237], ["O", "6g", 0.1102, 0.7851, 0.7056], ["O", "6g", 0.1799, 0.5776, 0.8785], ["O", "6g", 0.2498, 0.5105, 0.3285]], "relaxed_in": "r²SCAN", "starting_structure": "a measured one from the Crystallography Open Database"}, "values": {"static_permittivity": 12.5, "electronic_permittivity": 3.21, "ionic_permittivity": 9.32, "refractive_index": 1.79, "principal_refractive_indices": [1.79, 1.792, 1.792], "birefringence": 0.002, "reflectance_below_the_gap": 0.08, "electronic_polarisability_Å3_per_formula_unit": 18.0, "static_permittivity_tensor": [[10.9, 0, 0], [0, 10.9, 0], [0, 0, 15.9]], "electronic_permittivity_tensor": [[3.21, 0, 0], [0, 3.21, 0], [0, 0, 3.2]], "born_charges_e": [{"site": "Sr", "mean": 2.66, "tensor": [[2.98, 0, 0], [0, 2.72, 0.04], [0, 0.22, 2.3]]}, {"site": "Ge1", "mean": 3.99, "tensor": [[3.51, 0, 0], [0, 3.51, 0], [0, 0, 4.96]]}, {"site": "Ge2", "mean": 3.95, "tensor": [[3.49, -0.03, 0], [0.03, 3.49, 0], [0, 0, 4.88]]}, {"site": "Ge3", "mean": 3.45, "tensor": [[4.1, 0, 0], [0, 3.06, -0.44], [0, 0.26, 3.18]]}, {"site": "Ge4", "mean": 3.38, "tensor": [[3.95, 0.11, -0.01], [-0.11, 3.2, 0.13], [0.09, -0.3, 3.0]]}, {"site": "O1", "mean": -1.81, "tensor": [[-1.44, 0, 0], [0, -2.72, 0.44], [0, 0.38, -1.27]]}, {"site": "O2", "mean": -1.92, "tensor": [[-1.75, -0.18, -0.39], [-0.11, -1.92, -0.4], [-0.35, -0.31, -2.1]]}, {"site": "O3", "mean": -1.82, "tensor": [[-2.42, 0.64, -0.35], [0.65, -1.76, -0.08], [-0.16, -0.14, -1.29]]}, {"site": "O4", "mean": -1.91, "tensor": [[-1.97, -0.07, -0.57], [-0.06, -1.66, 0.09], [-0.47, 0.17, -2.11]]}, {"site": "O5", "mean": -1.86, "tensor": [[-1.64, 0.23, -0.37], [0.24, -1.88, 0.44], [-0.36, 0.33, -2.05]]}], "infrared_active_frequencies_cm-1": [40, 48, 72, 88, 92, 105, 106, 120, 124, 132, 137, 150, 157, 165, 166, 176, 189, 196, 202, 214, 216, 223, 247, 254, 261, 293, 301, 311, 320, 340, 347, 348, 354, 357, 373, 380, 445, 486, 489, 506, 523, 535, 540, 544, 556, 561, 573, 576, 631, 695, 709, 726, 743, 772, 783, 804, 804, 816, 834, 843, 855, 906, 920], "permittivity_that_each_adds": [2.29, 0.47, 0.03, 0.01, 0.0, 0.33, 0.4, 0.32, 0.0, 0.22, 0.05, 0.18, 0.37, 0.07, 0.0, 0.61, 0.0, 0.22, 0.03, 0.04, 0.46, 0.51, 0.06, 0.01, 0.22, 0.55, 0.0, 0.02, 0.02, 0.06, 0.1, 0.25, 0.0, 0.08, 0.0, 0.0, 0.02, 0.01, 0.01, 0.07, 0.03, 0.0, 0.01, 0.04, 0.02, 0.02, 0.39, 0.0, 0.06, 0.09, 0.1, 0.21, 0.12, 0.0, 0.01, 0.01, 0.05, 0.01, 0.0, 0.01, 0.0, 0.02, 0.0], "other_optical_frequencies_cm-1": [88, 99, 133, 169, 201, 266, 282, 352, 393, 423, 531, 547, 560, 565, 588, 769, 795, 853, 861], "highest_polar_longitudinal_frequency_cm-1": 920}, "ground_state": {"method": "r²SCAN", "program": "dft", "energy_above_hull_meV_per_atom": 0, "magnetic_order": "none"}, "notes_on_the_results": {"notes": ["Of the 9.32 that the ions add to the mean permittivity, 2.29 comes from the vibration at 40 cm⁻¹ (kinetic energy 68% Sr, 20% Ge and 12% O). The polar vibrations' mean frequency, weighted by what each adds and taken over inverse squares, is 72 cm⁻¹.", "The lowest optical vibration's kinetic energy is 68% Sr, 20% Ge and 12% O, and the highest one's 93% O."]}, "run_times": {"this_property": ["r²SCAN DFPT Γ-point phonons, permittivity and Born charges with their ground state (42 atoms, 20 k-points, 96-point k-mesh for the field's response in a reduced basis): 26 min on 16 vCPUs (AMD EPYC)."]}}